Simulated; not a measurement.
{"formula": "Sr3LaBi3", "space_group": "P2_13", "property": "Bader charges", "method": {"name": "r²SCAN+rVV10, with Bader's analysis of the density", "program": "our DFT code", "known_error": "In our tests on over 100 crystals, our DFT code's and VASP's mean charges of an element differed by 0.01 e in the median, and by about 0.3 e at most, in perchlorates, where our DFT code's match a calculation with all the electrons."}, "notes": ["A Bader charge is not an oxidation state: in a salt it's usually smaller, and in an alloy it also counts how the atoms share the space.", "Our own script averages the atoms' charges, and gives any maximum of the density on a bond between two like atoms of a non-metal or metalloid to those atoms.", "The values leave out spin–orbit coupling.", "The remaining notes are on the crystal's structure and ground state.", "The ground state's band edges weren't searched for again with spin–orbit coupling, so its gap with that may be too wide. The ground state's two gaps alone don't show whether spin–orbit coupling has inverted the bands.", "Without spin–orbit coupling, the gap in r²SCAN+rVV10 of a compound of Pb, Bi or Po can be far wider than the real one, as it is in PbTe and Bi₂Te₃.", "With spin–orbit coupling a gap in r²SCAN+rVV10 is usually too narrow, unless the bands are inverted, so it needn't be nearer the real one than the gap without."], "structure": {"cell": {"a": 10.04}, "sites": [["Sr", "4a", 0.0709, 0.0709, 0.0709], ["Sr", "4a", 0.574, 0.574, 0.574], ["Sr", "4a", 0.8174, 0.8174, 0.8174], ["La", "4a", 0.3187, 0.3187, 0.3187], ["Bi", "12b", 0.0054, 0.25, 0.3801]], "relaxed_in": "r²SCAN+rVV10", "starting_structure": "a guess, made by putting other elements into another crystal's structure, and relaxing or resizing it with learned potentials"}, "values": {"mean_charges_e": {"Sr": 1.36, "La": 1.49, "Bi": -1.85}, "mean_basin_volumes_Å3": {"Sr": 21.7, "La": 27.0, "Bi": 53.6}}, "ground_state": {"method": "r²SCAN+rVV10", "program": "our DFT code", "energy_above_hull_meV_per_atom": 0, "magnetic_order": "none"}, "run_times": {"this_property": ["Our DFT code, r²SCAN+rVV10 single point with Bader charges (28 atoms, 54 k-points): 23 s on 16 vCPUs (AMD EPYC)."]}}